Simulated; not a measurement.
{"formula": "CaAlTaO5", "space_group": "C2/c", "property": "point defect", "of": {"defect": "Ta on Al's site"}, "method": {"name": "HSE06 supercell at one k-point, with the atoms held where r²SCAN left them after a search in PBEsol, and corrected for its size", "program": "VASP 6.6.1, with our DFT code for the band gap and the permittivities, and pydefect 0.10.1 for the correction"}, "notes": ["Charges from +2 to 0 were calculated, in a supercell of 80 atoms whose images lie 10.3 Å apart. There, at one mean-value k-point, away from Γ, VASP relaxed eleven defect structures with PBEsol, and then, with r²SCAN, the best at each charge that the defect held. A relaxation stops, often at its first step in the second functional, once it is predicted to gain under 4 meV more in the first or 8 meV in the second, and that gain is counted. One that runs out of steps may have up to 50 meV left. The size correction (after Kumagai and Oba) uses a static permittivity of 12 to 55 by axis.", "Each charge's spin was chosen at a k-point that splits degenerate levels, and in PBEsol unless another came close there, so a higher one may be the true one. Only the nearest neighbours are listed, so longer bonds may be left out.", "In such a compound of Ta, HSE06's gap may be too wide as well as too narrow, and the levels' depths err with it.", "The remaining notes are on the crystal's structure and ground state.", "In a wide-gap oxide of Ti, V, Nb, Ta, Mo or W, the gap in r²SCAN is typically 0 to 15% below the measured edge of absorption, by our tests."], "caution": "Some of these results are doubtful; see the notes after them.", "structure": {"cell": {"a": 6.719, "b": 8.939, "c": 7.368, "beta": 114.4}, "sites": [["Ca", "4e", 0, 0.3325, 0.25], ["Al", "4e", 0, 0.6835, 0.25], ["Ta", "4a", 0, 0, 0], ["O", "4e", 0, 0.0744, 0.25], ["O", "8f", 0.1037, 0.2038, 0.6128], ["O", "8f", 0.1913, 0.4419, 0.9127]], "relaxed_in": "r²SCAN", "starting_structure": "a calculated one from the Materials Project"}, "values": {"host_band_gap_eV": 5.54, "stable_charges": [2, 0], "further_charges_may_be_stable": true, "transition_levels": [{"charges": "+2/0", "above_valence_band_eV": 4.47, "below_conduction_band_eV": 1.07}]}, "ground_state": {"method": "r²SCAN", "program": "our DFT code", "energy_above_hull_meV_per_atom": 7, "magnetic_order": "none"}, "notes_on_the_results": {"notes": ["VASP then ran HSE06 on four of the defect's structures and on the perfect cell, with the atoms held. Those are the states that were stable in r²SCAN or might become so, with any other spin that lay lowest in PBEsol but that neither of the two could hold, and the hybrid hasn't tested any other charge. The valence-band top is the perfect cell's highest level, moved by r²SCAN's step from its k-point to the true top, and the gap of 5.5 eV is HSE06's by our DFT code. These values leave out spin–orbit coupling, which narrows the ground state's gap by 0.05 eV.", "As the Fermi level rises through the gap, the defect's charge goes from +2 to 0. (+2/0) lies 4.47 eV above the valence-band top and 1.07 eV below the conduction-band bottom. It takes more than one electron at once (negative U), and there the charge +1 lies 0.52 eV higher. No negative state was found to be stable in the gap.", "Counting from the valence-band top, the study from r²SCAN's energies, in the same gap, has (+2/0) at 4.45 eV.", "At a charge of +2, it has 4 O at 1.85 to 1.87 Å, where Al had 4 O at 1.76 Å. At a charge of 0, it has 4 O at 1.88 to 1.93 Å, where Al had 4 O at 1.76 Å.", "At a charge of +2, HSE06 leaves a force of 0.8 eV/Å, net of any in the perfect cell, on an atom, so that state might gain up to some tenths of an eV by relaxing.", "Where Ta has a partly filled d or f shell, its levels are less sure, since its structures and spins come from semilocal functionals, and a hybrid too can misplace such a shell. No run was made at a negative charge, since the search stops where PBEsol shows no level of the defect's own for more electrons, so such a state isn't ruled out."], "on_the_method": {"known_error": "This sort of defect wasn't checked systematically, but donors' levels deeper than 0.1 eV were 0.3 eV from measured ones on average, and anion vacancies' 0.5 eV."}}, "run_times": {"this_property": ["Our DFT code, r²SCAN single point (16 atoms, 48 k-points): 11 s on 4 vCPUs (Intel Xeon Platinum 8488C).", "Our DFT code, HSE06 single point with band energies (16 atoms, 30 k-points, bands at 2 k-points): 37 s on 16 vCPUs (AMD EPYC).", "Our DFT code, r²SCAN single point with band energies (16 atoms, 96 k-points, bands at 4 k-points): 16 s on 4 vCPUs (AMD EPYC).", "Our DFT code, r²SCAN DFPT Γ-point phonons, permittivity and Born charges with their ground state (16 atoms, 48 k-points, further k-points of its own for the field's response): 32 s on 16 vCPUs (AMD EPYC).", "pydefect, finite-size charge corrections, 18 runs: 2 to 5 s each on 4 vCPUs (AMD EPYC), summing to 58 s.", "Its runs, timed or not, include those on the perfect crystal, and the semilocal search for the defect's structures."]}}